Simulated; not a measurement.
{"formula": "K3Ce2HoS6", "space_group": "C2/m", "property": "refractive index and optical absorption", "method": {"name": "r²SCAN+rVV10 by independent particles, moved to HSE06's gap, without excitons, local fields, phonons or spin–orbit coupling", "program": "our DFT code", "known_error": "We have no test on magnets or with 4f electrons held in the core, and in our tests on 54 other crystals with direct gaps over 1.2 eV, it missed the refractive index measured below the gap by 3% on average."}, "notes": ["Spin–orbit coupling, which is left out, splits a partly filled f shell, and may change the gap and this spectrum markedly.", "The onsets share the error of HSE06's gap. We have no test on such magnets, and in our tests on 44 magnetic insulators of 3d metals HSE06 missed the measured gap by 0.7 eV on average.", "The remaining notes are on the crystal's structure and ground state.", "Ho is calculated as trivalent, with its 4f electrons held in the core, so their moment and levels are left out. Its PAW file is pslibrary's, regenerated with an added f projector that was set by agreement with VASP.", "r²SCAN leaves the 4f electron of trivalent Ce at the Fermi level, which can make an insulator a metal. A partly filled 4f shell has several states in r²SCAN, and a calculation can end in one that is up to 0.1 eV per atom above the lowest.", "r²SCAN+rVV10 can choose the wrong magnetic order, or give one to a crystal that really has none."], "caution": "Some of these results are doubtful; see the notes after them.", "structure": {"cell": {"a": 7.179, "b": 12.435, "c": 7.645, "beta": 108.26}, "sites": [["K", "2a", 0, 0, 0], ["K", "4g", 0, 0.3321, 0], ["Ce", "4h", 0, 0.1665, 0.5], ["Ho", "2d", 0, 0.5, 0.5], ["S", "4i", 0.2472, 0, 0.7076], ["S", "8j", 0.2303, 0.3389, 0.7076]], "relaxed_in": "r²SCAN+rVV10", "starting_structure": "a calculated one from the Alexandria database"}, "values": {"refractive_index_at_long_wavelengths": 2.01, "electronic_permittivity": 4.03, "refractive_index_at_589_nm": 2.06, "refractive_index_at_589_nm_by_polarisation": {"perpendicular to the ab plane": 1.99, "along a": 2.1, "along b": 2.1}, "birefringence_at_long_wavelengths": 0.098, "birefringence_at_589_nm": 0.114, "abbe_number": 24, "onset_of_direct_absorption_at_1_per_μm_eV": 3.08, "onset_above_band_gap_eV": 0.06, "onset_of_direct_absorption_at_10_per_μm_eV": 5.44, "direct_absorption_at_589_nm_per_μm": 0, "efficiency_of_an_ideal_solar_cell_0.5_μm_thick_by_direct_absorption_percent": 3.1}, "ground_state": {"method": "r²SCAN+rVV10", "program": "our DFT code", "energy_above_hull_meV_per_atom": 6, "magnetic_order_without_the_4f_moments_of_Ho": "antiferromagnetic", "kind_of_order_is_decided_in_this_method": false}, "notes_on_the_results": {"notes": ["Every transition is moved up by 2.15 eV, which makes the least direct gap 3.03 eV, as in HSE06. That is also its band gap.", "The transition across r²SCAN+rVV10's least direct gap is weak: its Kane energy 2|p|²/m is 0.02 eV, as a mean over polarisations. That is summed over the 2 transitions within about 0.03 eV of the lowest. The first transition at that point whose mean Kane energy is 1 eV or more lies 2.36 eV higher.", "Some polarisation reaches 1 per μm at 3.07 eV, and at 3.18 eV all of them do, a spread of 0.12 eV. The first polarisation lies along a and the last perpendicular to the ab plane, 90° apart.", "Up to 10 eV, the mean ε₂, smoothed by 0.1 eV, has peaks of 0.31 at 3.2 eV, 5.6 at 6.5 eV and 7.2 at 8.8 eV.", "Sunlight (AM1.5G) offers 1.7 mA/cm² above the band gap of 3.03 eV, of which a film 500 nm thick on a mirror, with no reflection at its front, absorbs 1.3. With only the radiative loss of a perfect absorber with that gap, a film's efficiency would be 3.1%. That is as uncertain as the absorption near the edge.", "The shift exceeds the gap that it corrects, so the strength of the absorption near the edge is uncertain. Where that absorption is strong, the index is uncertain too, even at long wavelengths. In a magnet one shift for all transitions is crude, and those within an ion's own shell, which colour many such crystals, are missing. The 4f electrons of Ho are held in the core, so every transition from or to them is missing, and the real crystal can absorb light below these onsets. r²SCAN+rVV10 misplaces the f levels of Ce, so the transitions from or to them are unreliable.", "The remaining notes are on the crystal's structure and ground state.", "The magnetic order is undecided, since the lowest states are too close to rank with confidence.", "The gap depends on the order: in r²SCAN+rVV10 and on the same k-points, another state, with a net moment of 2.0 μB per formula unit, has a gap that is 0.11 eV narrower.", "Beside the open 4f shell of trivalent Ce, the gap in r²SCAN+rVV10 usually opens at the 4f levels, and one of this size was typically a third of HSE06's in our tests."]}, "run_times": {"this_property": ["Our DFT code, HSE06 single point with band energies (24 atoms, 12 k-points, bands at 4 k-points, spin-polarised): 7.5 min on 32 vCPUs (Intel Xeon).", "Our DFT code, r²SCAN+rVV10 single point with independent-particle optics, 2 runs (24 atoms, 80 k-points, spin-polarised): 61 s (1 k-point for the optics, 95 empty bands) and 2.9 h (174 empty bands, k·p interpolation between the k-points) on 16 vCPUs (Intel Xeon).", "Together these used 51 vCPU-hours."]}}